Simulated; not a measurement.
{"formula": "Cu2CdSnTe4", "space_group": "I-42m", "property": "point defect", "of": {"defect": "F on Te's site"}, "method": {"name": "HSE06 supercell at one k-point, with the atoms held where r²SCAN+rVV10 left them after a search in PBEsol, and corrected for its size", "program": "VASP 6.6.1, with our DFT code for the band gap and the permittivities, our DFT code for the step to the valence-band top, and pydefect 0.10.1 for the correction", "known_error": "Twenty donors' levels were 0.13 eV from measured ones on average, but the eight deeper than 0.1 eV were 0.3 off and the worst 1.2. Any check of this hybrid's levels against measurement, here or in the notes, used r²SCAN's step from the supercell's highest filled level to the valence-band top. None was repeated with the hybrid's own step, which is used here. That step is calculated in our DFT code, and is taken to be the same in VASP."}, "notes": ["Charges from +1 to −1 were calculated, in a supercell of 48 atoms whose images lie 11.6 Å apart. There, at one mean-value k-point, away from Γ, VASP relaxed nine defect structures with PBEsol, and then, with r²SCAN+rVV10, the best at each charge that the defect held. A relaxation stops, often at its first step in the second functional, once it is predicted to gain under 4 meV more in the first or 8 meV in the second, and that gain is counted. One that runs out of steps may have up to 50 meV left. The size correction (after Kumagai and Oba) uses a static permittivity of 12.9 to 13.7 by axis, from our DFT code's perturbation theory with r²SCAN. That functional gives this crystal a direct gap of only 0.21 eV, so the permittivity is a rough one, from a coarse k-mesh that avoids the points of high symmetry.", "Only the nearest neighbours are listed, so longer bonds may be left out.", "The remaining notes are on the crystal's structure and ground state.", "r²SCAN+rVV10 puts Cu's and Ag's filled d levels too high, so such a compound's gap is typically 0.6 to 1.1 eV too narrow, and can close.", "With spin–orbit coupling a gap in r²SCAN+rVV10 is usually too narrow, so it needn't be nearer the real one than the gap without."], "structure": {"cell": {"a": 6.218, "c": 12.299}, "sites": [["Cu", "4d", 0, 0.5, 0.25], ["Cd", "2a", 0, 0, 0], ["Sn", "2b", 0, 0, 0.5], ["Te", "8i", 0.2479, 0.2479, 0.358]], "relaxed_in": "r²SCAN+rVV10", "starting_structure": "a calculated one from the Materials Project"}, "values": {"host_band_gap_eV": 0.71, "stable_charges": [1, -1], "transition_levels": [{"charges": "+1/-1", "above_valence_band_eV": 0.45, "below_conduction_band_eV": 0.26}]}, "ground_state": {"method": "r²SCAN+rVV10", "program": "our DFT code", "energy_above_hull_meV_per_atom": 12, "magnetic_order": "none"}, "notes_on_the_results": {"notes": ["VASP then ran HSE06 on three of the defect's structures and on the perfect cell, with the atoms held. Those are the states that were stable in r²SCAN or might become so, and the hybrid hasn't tested any other charge. The valence-band top is the perfect cell's highest level, moved by HSE06's own step from its k-point to the true top, and the gap of 0.7 eV is HSE06's by our DFT code. Spin–orbit coupling is left out, and may narrow that gap by up to a few tenths of an eV. The step from the perfect cell's highest filled level to the valence-band top is 0.17 eV, by two HSE06 runs in our DFT code on r²SCAN+rVV10's structures: the perfect supercell at its one k-point, and the crystal's own cell on a k-mesh. Having only one k-point shifts that level, usually downwards through the exact exchange, and counting the step from it cancels that error.", "As the Fermi level rises through the gap, the defect's charge goes from +1 to −1. (+1/−1) lies 0.45 eV above the valence-band top and 0.26 eV below the conduction-band bottom. It takes more than one electron at once (negative U), and there the charge 0 lies 0.20 eV higher.", "Counting from the valence-band top, the study from r²SCAN+rVV10's energies, in the same gap, has (+1/−1) at 0.35 eV.", "At a charge of +1, it has 1 Sn at 2.05 Å and 1 Cd at 2.40 Å, where Te had 2 Cu at 2.57 Å, 1 Sn at 2.79 Å and 1 Cd at 2.82 Å (of which 2 Cu are now 3.94 Å away), and lies 1.2 Å off the site. At a charge of −1, it has 1 Cu at 2.07 Å, 1 Cd at 2.20 Å and 1 Sn at 2.79 Å, where Te had 2 Cu at 2.57 Å, 1 Sn at 2.79 Å and 1 Cd at 2.82 Å (of which 1 Cu is now 3.86 Å away), and lies 1.0 Å off the site."]}, "run_times": {"this_property": ["Our DFT code, r²SCAN single point, 2 runs (8 atoms): 9 s (36 k-points) and 13 s (144 k-points) on 4 vCPUs (AMD EPYC).", "Our DFT code, r²SCAN single point with band energies, 4 runs (8 atoms): from 9 s (5×5×5 k-mesh, bands at 3 k-points) to 23 s (5×5×5 k-mesh, bands at 61 k-points) on 4 vCPUs (AMD EPYC), summing to 54 s.", "Our DFT code, HSE06 single point with band energies, 2 runs (8 atoms, 75 k-points): 79 s (bands at 2 k-points) and 1.8 min (bands at 3 k-points) on 16 vCPUs (AMD EPYC).", "Our DFT code, HSE06 single point (8 atoms, 75 k-points): 40 s on 16 vCPUs (AMD EPYC).", "Our DFT code, r²SCAN DFPT permittivity and Born charges with their ground state (8 atoms, 32 k-points): 8.8 min on 4 vCPUs (AMD EPYC).", "Our DFT code, r²SCAN DFPT Γ-point phonons with their ground state (8 atoms, 32 k-points): 29 min on 4 vCPUs (AMD EPYC).", "pydefect, finite-size charge corrections, 10 runs: 2 to 3 s each on 4 vCPUs (AMD EPYC), summing to 26 s.", "Our DFT code, HSE06 single point of the perfect supercell for the step to the valence-band top (48 atoms, 1 k-point): 28 s on 16 vCPUs (Intel Xeon).", "Our DFT code, HSE06 single point with band edges for the step to the valence-band top (8 atoms, 100 k-points): 32 s on 16 vCPUs (Intel Xeon).", "Its runs, timed or not, include those on the perfect crystal, and the semilocal search for the defect's structures."]}}